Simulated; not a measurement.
{"formula": "C4H6NiO6", "space_group": "P2_1/c", "property": "band gap and magnetic moments under pressure", "method": {"name": "r²SCAN+U+rVV10 (U = 2.4 eV on Ni), from cells of slightly less and more volume with the shape and atoms relaxed, at 0 K", "program": "dft", "known_error": "In our tests of r²SCAN on nine mostly stiff crystals without moments, the gap's dE/d ln V was on average 1.0 eV from the measured one and its dE/dP 7 meV per GPa, though a soft crystal's error per GPa can be many times that, and those tests say nothing of a magnet's slopes."}, "notes": ["Its molecules, chains or layers are only weakly bound to one another, so the modulus, and any slope per GPa, is rough.", "The remaining notes are on the crystal's structure and ground state.", "In our tests on oxides of divalent Mn or Ni, the gap in r²SCAN with a U was mostly too narrow, by up to 1.8 eV.", "r²SCAN+U+rVV10 can choose the wrong magnetic order, or give one to a crystal that really has none."], "caution": "Some of these results are doubtful; see the notes after them.", "structure": {"cell": {"a": 4.978, "b": 6.894, "c": 8.951, "beta": 108.45}, "sites": [["Ni", "2a", 0, 0, 0], ["H", "4e", 0.2088, 0, 0.4163], ["H", "4e", 0.3472, 0.1851, 0.3234], ["H", "4e", 0.4695, 0.198, 0.0668], ["C", "4e", 0.0985, 0.7026, 0.2162], ["C", "4e", 0.1988, 0.1548, 0.3879], ["O", "4e", 0.1984, 0.617, 0.3473], ["O", "4e", 0.239, 0.6739, 0.6691], ["O", "4e", 0.265, 0.2332, 0.0289]], "relaxed_in": "r²SCAN+U+rVV10 (U = 2.4 eV on Ni)", "starting_structure": "a measured one from the Crystallography Open Database"}, "values": {"gap_slope_with_pressure_meV_per_GPa": -55.6, "gap_slope_with_log_volume_eV": 0.66, "least_direct_gap_slope_with_log_volume_eV": 0.43, "log_moment_slope_with_log_volume": 0.02, "hydrostatic_bulk_modulus_GPa": 11.9}, "ground_state": {"method": "r²SCAN+U+rVV10", "program": "dft", "energy_above_hull_meV_per_atom": 146, "band_gap_eV": 4.43, "magnetic_order": "antiferromagnetic"}, "notes_on_the_results": {"notes": ["With 2% less and more volume (steps of 0.02 in ln V), and the shape and atoms relaxed, in the same magnetic order, the pressure changes by +0.26 and −0.21 GPa, which is a bulk modulus of 11.9 GPa. Each 1% of volume changes a by 0.25%, b by 0.82% and c by −0.04%, and the angles too.", "The r²SCAN+U+rVV10 gap changes by −13 meV when squeezed and by +13 meV when stretched, so dE/d ln V is 0.66 eV and dE/dP is −55.6 meV per GPa.", "The least direct gap changes by −9 meV when squeezed and by +8 meV when stretched, so its dE/d ln V is 0.43 eV and its dE/dP is −35.9 meV per GPa.", "The integral of the spin density's size, which is 0.12 μB per atom, changes by −0.04% when squeezed and by +0.04% when stretched, so d ln m/d ln V is 0.02.", "A slope of under 1 eV in the volume is within the method's error, so even its sign is unsure.", "The remaining notes are on the crystal's structure and ground state.", "Its volume ends 10% smaller and its cell's b ends 10% shorter than in the measured structure from which it began. The calculation leaves out thermal and zero-point expansion."]}, "run_times": {"this_property": ["r²SCAN+U+rVV10 relaxation in a fixed cell, 7 runs (34 atoms, 144 k-points, spin-polarised): from 47 s (2 steps) to 2.6 min (9 steps) on 16 vCPUs (AMD EPYC), summing to 13 min.", "r²SCAN+U+rVV10 single point with band energies, 3 runs (34 atoms, 144 k-points, spin-polarised): from 36 s (bands at 69 k-points) to 40 s (bands at 84 k-points) on 16 vCPUs (AMD EPYC), summing to 1.9 min.", "Together these used 3.9 vCPU-hours."]}}